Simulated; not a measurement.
{"formula": "ScTi2In", "space_group": "Cmcm", "property": "plasma frequency and Fermi velocity", "method": {"name": "r²SCAN", "program": "The DFT code and BoltzTraP2 26.3.1", "known_error": "In our tests on 28 metals, its plasma frequencies missed the measured ones by 13% in the median and were mostly too high, most of all in the magnets Fe and FeSn, at 1.7 and 2.6 times the measured."}, "notes": ["BoltzTraP2 interpolated the bands from 218 irreducible k-points. The sums over the Fermi surface are at 300 K, without spin–orbit coupling. The plasma frequency is Drude's, unscreened. All electrons are taken to have one mean free path λ, which isn't calculated. Correlations that make electrons heavier are left out.", "These are the figures of the magnetic order that is given, and can change much with that order.", "The remaining notes are on the crystal's structure and ground state.", "r²SCAN can give a metal moments that are too large, or that the real one lacks, and can choose the wrong order."], "structure": {"cell": {"a": 5.963, "b": 11.061, "c": 4.911}, "sites": [["Sc", "4c", 0, 0.1832, 0.25], ["Ti", "8g", 0.2572, 0.4328, 0.25], ["In", "4c", 0, 0.6649, 0.25]], "relaxed_in": "r²SCAN", "starting_structure": "a calculated one from the Open Quantum Materials Database"}, "values": {"plasma_frequency_eV": 2.26, "rms_fermi_velocity_1e5_m_per_s": 2.91, "resistivity_times_mean_free_path_1e-16_ohm_m2": 29.8, "lowest_plasma_frequency_eV": 1.85, "highest_plasma_frequency_eV": 2.45, "resistivity_times_mean_free_path_along_best_axis_1e-16_ohm_m2": 25.8, "resistivity_times_mean_free_path_along_worst_axis_1e-16_ohm_m2": 42.8, "spin_polarisation_of_current_percent": 9}, "ground_state": {"method": "r²SCAN", "program": "dft", "energy_above_hull_meV_per_atom": 33, "magnetic_order": "ferromagnetic"}, "notes_on_the_results": {"notes": ["The plasma frequency is 2.45 eV along b, 2.44 along c and 1.85 along a, with a root mean square of 2.26.", "The resistivity times λ is 25.8 × 10⁻¹⁶ Ω m² along b, 25.9 along c and 42.8 along a, with a harmonic mean of 29.8.", "The mean plasma frequency is 1.67 eV for the majority spin and 1.53 eV for the minority spin, which add in squares. In these sums the two spins have 0.31 and 0.16 states per eV and atom, with root-mean-square velocities of 2.65 and 3.36 × 10⁵ m/s. With one relaxation time, the current's spin polarisation is 9%, in favour of the majority spin.", "The remaining notes are on the crystal's structure and ground state.", "The search of magnetic orders also led to another form, with space group P2_1/m and 20.17 Å³ per atom, which is 6 meV per atom lower, and which the energy above the hull doesn't count."]}, "run_times": {"this_property": ["r²SCAN single point with band energies, 3 runs (8 atoms, 600 k-points, spin-polarised): from 17 s (bands at 92 k-points) to 39 s (bands at 320 k-points) on 16 vCPUs (AMD EPYC), summing to 80 s.", "BoltzTraP2, band interpolation and Boltzmann transport, 2 runs (8 atoms): 4 s (13 bands, 92 irreducible k-points) and 4 s (14 bands, 218 irreducible k-points) on 4 vCPUs (Intel Xeon).", "Together these used 22 vCPU-minutes."]}}